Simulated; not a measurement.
{"material": "amorphous Mo₅₈Ta₄₂", "family": "amorphous metals", "design": {"base": "Mo", "second": "Ta", "second_percent": 42, "third": null, "third_percent": 0, "fourth": null, "fourth_percent": 0}, "nominal_atomic_percent": {"Mo": 58.0, "Ta": 42.0}, "method": "One cell of this glass, which learned potentials quenched from the melt and DFT then relaxed. One cell's values scatter about the glass's. So fast a quench leaves more disorder than a real glass has, and the composition may really crystallise or unmix. VASP then calculated the cells in r²SCAN at one k-point, without spin. A cell counts as relaxed if no force is over 0.15 eV/Å. For the moduli, our DFT code relaxed the atoms of this cell further, to a tolerance of 0.01 eV/Å, in r²SCAN at one k-point, at VASP's volume and with spin treated as in VASP. No atom moved by more than 0.07 Å. Our DFT code then relaxed the atoms again under each of six strains, at ±1%. A cell gives no moduli if an atom then moves by over 0.15 Å. One k-point is coarse for a metal, so a finer mesh could move the moduli either way. The moduli are Voigt's averages, an upper bound. Neighbours are counted within the mean of their solid-angle shells, and their means are over the atoms. The mean bond length averages each kind of bond's median. The formation energy is from the elements' crystals and molecules, whose runs had their own cutoff and k-meshes, with no correction.", "check_against_measurements": {"summary": "Against measurements on amorphous metals, this method's mean error, and its root-mean-square error in a change, were: density 3% high and 9% (31 cases); Young's modulus 9% low and 17% (58 cases, and 2 with no value). Over amorphous materials of all sorts, they were 1% high and 2% for 50 bond lengths, and 1% high and 13% for 53 coordination numbers. No formation energy or thermal conductivity was compared. Magnetisations were compared almost only for alloys rich in Fe, Co and Ni. The spins start parallel, so a dilute alloy can keep a moment here and really be no ferromagnet, as Co₄₅Y₅₅ did, with 0.12 T. Moduli for which DFT relaxed the atoms under strain, as here, weren't compared with measurements. In those that were, a learned potential proposed how the atoms shift, which relaxes them less fully, and so gives stiffer values. So this record's method is probably further below measured moduli, on average, than that comparison shows.", "properties": {"density": {"bar": "missed, with an error in a change of 9%, against a bar of 5.5% and 80% for predicting no change", "least_change_taken_as_resolved": "10%"}, "Young's modulus": {"bar": "unchecked", "least_change_taken_as_resolved": "22%"}}}, "atoms_in_the_cell": {"Mo": 58, "Ta": 42}, "density_g_per_cm3": 12.79, "youngs_modulus_gpa": 125.878, "mean_coordination": 12.94, "mean_bond_length_angstrom": 2.945, "formation_energy_ev_per_atom": 0.186, "bulk_modulus_gpa": 219.09, "shear_modulus_gpa": 44.821, "failures": [], "structure_from_the_learned_potential": {"cubic_cell_side_angstrom": 11.955, "positions_angstrom": {"Mo": [[4.83, 9.221, 5.372], [9.842, 10.147, 0.515], [9.288, 3.311, 1.172], [1.76, 1.989, 6.384], [8.413, 0.321, 1.284], [9.702, 7.698, 7.303], [6.046, 11.939, 5.596], [11.305, 6.177, 8.618], [6.131, 5.192, 3.179], [2.066, 0.226, 8.28], [0.921, 4.707, 9.936], [11.658, 0.03, 1.316], [3.448, 11.498, 5.102], [2.492, 3.203, 11.406], [6.927, 9.794, 7.802], [3.104, 7.108, 6.015], [3.256, 1.734, 4.042], [5.938, 6.266, 10.205], [11.905, 3.131, 0.216], [8.386, 11.234, 10.453], [4.555, 9.609, 2.821], [9.142, 4.553, 7.18], [10.733, 1.95, 2.813], [11.397, 11.277, 10.024], [10.932, 7.463, 4.227], [8.766, 6.18, 9.618], [0.146, 9.26, 8.538], [8.495, 3.921, 4.074], [6.496, 4.519, 6.0], [3.412, 5.676, 10.252], [9.177, 8.916, 2.874], [7.172, 6.692, 7.64], [2.565, 10.073, 9.676], [8.429, 7.525, 0.407], [5.664, 2.715, 4.179], [3.953, 10.663, 0.306], [10.307, 1.161, 11.409], [0.452, 7.506, 6.341], [7.936, 2.152, 10.904], [0.868, 9.837, 11.839], [8.948, 6.021, 2.262], [0.92, 7.419, 10.837], [2.737, 3.288, 8.518], [5.653, 6.839, 5.583], [1.432, 6.15, 3.895], [0.487, 1.886, 9.543], [9.474, 10.324, 8.202], [0.884, 3.416, 4.59], [1.311, 2.066, 2.081], [7.166, 10.639, 3.669], [3.988, 6.89, 3.305], [9.983, 11.434, 3.593], [3.422, 8.13, 11.031], [10.97, 5.28, 5.628], [11.853, 9.823, 2.689], [3.905, 0.777, 9.963], [1.565, 5.122, 6.844], [2.08, 7.182, 8.505]], "Ta": [[6.072, 0.533, 11.652], [2.084, 9.739, 6.814], [7.242, 3.836, 8.756], [11.103, 9.76, 5.628], [8.154, 9.082, 5.511], [8.756, 11.777, 6.165], [7.601, 2.256, 6.349], [2.437, 11.309, 2.284], [10.404, 2.248, 5.417], [7.59, 4.864, 11.763], [6.687, 7.889, 3.105], [5.474, 10.179, 10.2], [6.572, 2.791, 1.474], [1.669, 5.618, 0.789], [6.725, 0.641, 8.686], [10.652, 5.688, 11.717], [5.447, 0.22, 2.578], [5.455, 7.701, 0.614], [0.722, 0.157, 4.409], [3.0, 4.083, 2.68], [9.522, 1.511, 8.485], [4.638, 5.011, 0.668], [11.601, 0.086, 7.134], [8.019, 1.343, 3.722], [3.713, 4.378, 5.33], [7.608, 8.543, 10.065], [4.729, 2.102, 7.102], [8.393, 6.401, 4.958], [11.404, 7.609, 1.35], [4.616, 5.179, 7.881], [2.38, 8.342, 1.553], [4.63, 8.171, 8.272], [3.912, 1.78, 1.027], [1.675, 0.512, 11.492], [1.912, 8.997, 4.209], [11.412, 4.712, 2.645], [11.669, 3.39, 7.592], [5.18, 3.156, 10.431], [6.906, 9.986, 0.923], [10.014, 3.743, 10.044], [10.389, 8.46, 10.339], [4.472, 11.057, 7.691]]}}, "structure_relaxed_by_dft": {"cubic_cell_side_angstrom": 11.956, "positions_angstrom": {"Mo": [[4.847, 9.277, 5.362], [9.8, 10.122, 0.465], [9.284, 3.326, 1.103], [1.793, 1.938, 6.362], [8.379, 0.276, 1.325], [9.738, 7.638, 7.218], [6.049, 0.018, 5.641], [11.287, 6.172, 8.598], [6.115, 5.186, 3.214], [2.048, 0.275, 8.363], [0.886, 4.718, 9.96], [11.578, 11.908, 1.314], [3.499, 11.429, 5.059], [2.509, 3.233, 11.423], [6.902, 9.762, 7.745], [3.104, 7.123, 6.002], [3.242, 1.688, 4.034], [5.872, 6.279, 10.158], [11.884, 3.14, 0.233], [8.388, 11.246, 10.448], [4.579, 9.564, 2.821], [9.164, 4.544, 7.156], [10.706, 1.934, 2.777], [11.4, 11.295, 9.997], [10.895, 7.448, 4.193], [8.77, 6.194, 9.58], [0.166, 9.24, 8.495], [8.482, 3.907, 4.073], [6.515, 4.572, 6.008], [3.391, 5.634, 10.276], [9.221, 8.913, 2.851], [7.185, 6.738, 7.658], [2.577, 10.124, 9.695], [8.468, 7.522, 0.385], [5.645, 2.749, 4.142], [3.955, 10.704, 0.323], [10.285, 1.147, 11.454], [0.466, 7.49, 6.344], [7.909, 2.154, 10.892], [0.897, 9.842, 11.816], [8.925, 6.011, 2.193], [0.894, 7.403, 10.869], [2.763, 3.273, 8.551], [5.67, 6.891, 5.59], [1.418, 6.142, 3.868], [0.477, 1.895, 9.62], [9.511, 10.23, 8.203], [0.911, 3.371, 4.569], [1.274, 2.045, 2.094], [7.218, 10.644, 3.71], [3.995, 6.844, 3.275], [9.999, 11.442, 3.825], [3.444, 8.153, 10.98], [11.013, 5.232, 5.614], [11.913, 9.832, 2.639], [3.893, 0.839, 10.0], [1.596, 5.092, 6.867], [2.07, 7.227, 8.53]], "Ta": [[6.086, 0.547, 11.678], [2.059, 9.808, 6.803], [7.217, 3.827, 8.71], [11.12, 9.767, 5.588], [8.223, 9.079, 5.489], [8.727, 11.783, 6.278], [7.613, 2.279, 6.342], [2.459, 11.308, 2.289], [10.419, 2.226, 5.443], [7.542, 4.905, 11.745], [6.711, 7.86, 3.056], [5.488, 10.217, 10.202], [6.585, 2.823, 1.473], [1.62, 5.581, 0.851], [6.697, 0.679, 8.71], [10.636, 5.706, 11.682], [5.447, 0.186, 2.607], [5.453, 7.736, 0.568], [0.705, 0.126, 4.391], [2.965, 4.059, 2.698], [9.552, 1.482, 8.492], [4.629, 5.063, 0.73], [11.631, 0.092, 7.111], [8.02, 1.355, 3.76], [3.708, 4.329, 5.358], [7.59, 8.572, 10.072], [4.766, 2.155, 7.093], [8.427, 6.374, 4.914], [11.444, 7.591, 1.339], [4.576, 5.218, 7.901], [2.414, 8.311, 1.538], [4.616, 8.241, 8.269], [3.922, 1.806, 1.068], [1.667, 0.509, 11.541], [1.919, 8.964, 4.208], [11.331, 4.731, 2.655], [11.683, 3.367, 7.625], [5.246, 3.196, 10.471], [6.937, 9.996, 0.913], [9.993, 3.729, 10.058], [10.391, 8.484, 10.282], [4.448, 11.109, 7.714]]}}, "run_times": ["tight r²SCAN relaxation in our DFT code, 6 runs (100 atoms): 59 to 89 s each on 16 vCPUs (AMD EPYC, Intel Xeon).", "r²SCAN relaxations in our DFT code at a strain of each sign, 36 runs (100 atoms): 100 to 295 s each on 16 vCPUs (AMD EPYC, Intel Xeon)."]}